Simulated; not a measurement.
{"formula": "Sc5Rh4Pt", "space_group": "P4/mmm", "property": "orbital make-up of the electronic states", "method": {"name": "r²SCAN, with Löwdin's projections of the states", "program": "our DFT code", "known_error": "In our tests on 61 crystals, our DFT code and VASP agreed within 0.05 eV on a centre and 1 point on a share nine times in ten, but another choice of orbitals often changes a share by 10 to 60% of itself, and typically moves a centre by 0.1 eV, or by 0.3 for an early metal's d and 0.7 for a metal's p."}, "notes": ["Our DFT code projects the states on free atoms' orbitals, made orthogonal by Löwdin's method, and our own script averages over energy, so counts and shares are approximate.", "A shell's centre is the mean energy of the middle 80% of its filled states, over all its element's atoms, and its marks are the means around their 10% and 90% points. Its count includes its share of the bonds, so a formally empty shell has one too.", "Energies are from the Fermi level, and states are counted down to −12 eV, or −17 for Sc 3d. A shell may have gaps between its marks, so its centre is a mean and needn't be a level. Weight in a distant band can pull a mark far out, and the centre too.", "Densities of states are of both spins, and are converged to about 5%, except beside narrow peaks and in dips. Those at the Fermi level are averaged over about 0.1 eV, so beside a steep edge they take in its tail.", "The rest of the states lies in shells that aren't named, such as most elements' outer s, or in no orbital, as between the atoms. Most metals' empty p shells aren't projected on, so their neighbours' counts and shares take in part of that weight.", "The d shell of Sc is wide enough to take in part of the neighbours' states, so its weight in the filled states and at the Fermi level can be too high.", "These states are calculated without spin–orbit coupling, which would split Pt 5d."], "structure": {"cell": {"a": 3.244, "c": 15.941}, "sites": [["Sc", "1a", 0, 0, 0], ["Sc", "2g", 0, 0, 0.1992], ["Sc", "2g", 0, 0, 0.398], ["Rh", "2h", 0.5, 0.5, 0.0999], ["Rh", "2h", 0.5, 0.5, 0.2997], ["Pt", "1d", 0.5, 0.5, 0.5]], "relaxed_in": "r²SCAN", "starting_structure": "a calculated one from the Open Quantum Materials Database"}, "values": {"filled_shells": {"Sc 3d": {"electrons_per_atom": 1.8, "centre_eV": -2.88, "lower_mark_eV": -4.6, "upper_mark_eV": -0.8}, "Rh 4d": {"electrons_per_atom": 8.4, "centre_eV": -3.01, "lower_mark_eV": -4.2, "upper_mark_eV": -1.9}, "Pt 5d": {"electrons_per_atom": 9.0, "centre_eV": -4.08, "lower_mark_eV": -5.1, "upper_mark_eV": -2.4}}, "states_at_the_fermi_level_per_eV_per_atom": 0.41, "mean_states_per_eV_per_atom_in_ranges_from_the_fermi_level": {"−1.5 to 0 eV": 0.35, "−0.3 to 0 eV": 0.29, "0 to 0.3 eV": 0.61, "0 to 1.5 eV": 0.9}, "shares_at_the_fermi_level_percent": {"Sc 3d": 37, "Rh 4d": 35, "Pt 5d": 5, "the rest": 23}, "states_at_the_fermi_level_per_eV_per_atom_of_its_element": {"Sc 3d": 0.3, "Rh 4d": 0.36, "Pt 5d": 0.2}}, "ground_state": {"method": "r²SCAN", "program": "our DFT code", "energy_above_hull_meV_per_atom": 10, "magnetic_order": "none"}, "notes_on_the_results": {"notes": ["Within 1.5 eV of the Fermi level the density of states, per eV and atom and averaged over about 0.1 eV, is highest (1.54) at the upper end of that range. Within 1.5 eV of the Fermi level it is lowest (0.23) at −0.55 eV."]}, "run_times": {"this_property": ["Our DFT code, r²SCAN single point with density of states (10 atoms, 363 k-points, 2,000-point k-mesh for the density of states): 19 s on 16 vCPUs (AMD EPYC)."]}}